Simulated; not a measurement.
{"formula": "AgMgI3", "space_group": "P-31m", "property": "Bader charges", "method": {"name": "r²SCAN+rVV10, with Bader's analysis of the density", "program": "our DFT code", "known_error": "In our tests on over 100 crystals, our DFT code's and VASP's mean charges of an element differed by 0.01 e in the median, and by about 0.3 e at most, in perchlorates, where our DFT code's match a calculation with all the electrons."}, "notes": ["A Bader charge is not an oxidation state: in a salt it's usually smaller, and in an alloy it also counts how the atoms share the space.", "Our own script averages the atoms' charges, and gives any maximum of the density on a bond between two like atoms of a non-metal or metalloid to those atoms.", "The values leave out spin–orbit coupling.", "The remaining notes are on the crystal's structure and ground state.", "r²SCAN+rVV10 puts Cu's and Ag's filled d levels too high, so such a compound's gap is typically 1 to 2 eV too narrow, and can close.", "With spin–orbit coupling a gap in r²SCAN+rVV10 is usually too narrow, so it needn't be nearer the real one than the gap without."], "structure": {"cell": {"a": 7.479, "c": 6.938}, "sites": [["Ag", "2e", 0, 0, 0.2115], ["Mg", "2c", "1/3", "2/3", 0], ["I", "6k", 0.3651, 0, 0.2461]], "relaxed_in": "r²SCAN+rVV10", "starting_structure": "a calculated one from the Alexandria database"}, "values": {"mean_charges_e": {"Ag": 0.31, "Mg": 1.67, "I": -0.66}, "mean_basin_volumes_Å3": {"Ag": 24.0, "Mg": 6.6, "I": 45.8}}, "ground_state": {"method": "r²SCAN+rVV10", "program": "our DFT code", "energy_above_hull_meV_per_atom": 29, "magnetic_order": "none"}, "run_times": {"this_property": ["Our DFT code, r²SCAN+rVV10 single point with Bader charges (10 atoms, 150 k-points): 49 s on 4 vCPUs (Intel Xeon)."]}}